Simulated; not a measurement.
{"formula": "SrMg3GeN4", "space_group": "Cm", "property": "Bader charges", "method": {"name": "r²SCAN, with Bader's analysis of the density", "program": "our DFT code", "known_error": "In our tests on over 100 crystals, our DFT code's and VASP's mean charges of an element differed by 0.01 e in the median, and by about 0.3 e at most, in perchlorates, where our DFT code's match a calculation with all the electrons."}, "notes": ["Sites are numbered by element in the order of the structure's list, and are given only where an element's atoms differ by 0.05 e or more.", "A Bader charge is not an oxidation state: in a salt it's usually smaller, and in an alloy it also counts how the atoms share the space.", "Our own script averages the atoms' charges, and gives any maximum of the density on a bond between two like atoms of a non-metal or metalloid to those atoms.", "The remaining notes are on the crystal's structure and ground state.", "The gap in r²SCAN is typically 20 to 30% too narrow, by our tests."], "structure": {"cell": {"a": 11.793, "b": 3.35, "c": 8.39, "beta": 134.57}, "sites": [["Sr", "2a", 0, 0, 0], ["Mg", "2a", 0.1713, 0, 0.8243], ["Mg", "2a", 0.364, 0, 0.5533], ["Mg", "2a", 0.8119, 0, 0.1887], ["Ge", "2a", 0.6254, 0, 0.433], ["N", "2a", 0.2045, 0, 0.6109], ["N", "2a", 0.4122, 0, 0.1815], ["N", "2a", 0.5885, 0, 0.8568], ["N", "2a", 0.7415, 0, 0.3562]], "relaxed_in": "r²SCAN", "starting_structure": "a calculated one from the Materials Project"}, "values": {"mean_charges_e": {"Sr": 1.49, "Mg": 1.68, "Ge": 1.88, "N": -2.1}, "charges_of_unlike_sites_e": {"N1": -1.87, "N2": -2.05, "N3": -2.36, "N4": -2.12}, "mean_basin_volumes_Å3": {"Sr": 16.9, "Mg": 5.3, "Ge": 9.9, "N": 18.9}}, "ground_state": {"method": "r²SCAN", "program": "our DFT code", "energy_above_hull_meV_per_atom": 66, "magnetic_order": "none"}, "notes_on_the_results": {"notes": ["The remaining notes are on the crystal's structure and ground state.", "The crystal lies 66 meV per atom above another structure of this formula, one built by analogy with a form of SrMg₃SiN₄, in space group I4_1/a."]}, "run_times": {"this_property": ["Our DFT code, r²SCAN single point with Bader charges (9 atoms, 375 k-points): 24 s on 4 vCPUs (AMD EPYC)."]}}